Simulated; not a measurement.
{"formula": "NiGeTeO6", "space_group": "P-31c", "property": "magnetic ground state among collinear orders", "method": {"name": "r²SCAN+U (U = 2.4 eV on Ni)", "program": "dft", "known_error": "On oxides and halides with a U in our tests, it told rightly whether a magnet has a net moment or is an antiferromagnet in 158 of 184, missed measured ordered moments by 0.3 μB on average, and gave an order to 10 of 11 that really have none. Its competing phases and elements may have used one too. Put on one zero, their energies agreed within 0.13 meV per atom in nine of ten, but about one magnetic run in fifty ended in another state."}, "notes": ["The moments are spins alone, and a site's is that within a sphere whose radius is about 0.4 of its atom's shortest bond.", "The values with spin–orbit coupling rest on a further run, with no atom moved and the spins started along c. All the others leave it out.", "In our tests on oxides of divalent Mn or Ni, the gap in r²SCAN with a U was mostly too narrow, by up to 1.8 eV."], "caution": "Some of these results are doubtful; see the notes after them.", "structure": {"cell": {"a": 4.97, "c": 8.908}, "sites": [["Ni", "2b", 0, 0, 0], ["Ge", "2c", "1/3", "2/3", 0.25], ["Te", "2d", "2/3", "1/3", 0.25], ["O", "12i", 0.005, 0.3579, 0.1335]], "relaxed_in": "r²SCAN+U (U = 2.4 eV on Ni)", "starting_structure": "a calculated one from the Alexandria database"}, "values": {"magnetic_order": "antiferromagnetic", "kind_of_order_is_decided_in_this_method": true, "net_moment_μB_per_formula_unit": 0.0, "site_moments_μB": {"Ni": [1.76, -1.76]}, "with_spin_orbit": {"sizes_of_spin_moments_μB": {"Ni": 1.76}}, "without_it_on_the_same_k_points": {"sizes_of_spin_moments_μB": {"Ni": 1.76}}, "list_of_orders": [{"order": "the ground state's order (spins opposed in all of the Ni–Ni pairs at 4.45 Å and none at 4.97 Å)", "energy_meV_per_magnetic_atom": -5.6}, {"order": "spins opposed in none of the Ni–Ni pairs at 4.45 Å and 2/3 at 4.97 Å", "energy_meV_per_magnetic_atom": -3.8}, {"order": "spins opposed in half of the Ni–Ni pairs at 4.45 Å and none at 4.97 Å", "energy_meV_per_magnetic_atom": -2.8}, {"order": "spins opposed in half of the Ni–Ni pairs at 4.45 Å and 2/3 at 4.97 Å", "energy_meV_per_magnetic_atom": -2.7}, {"order": "parallel spins", "energy_meV_per_magnetic_atom": 0}]}, "ground_state": {"method": "r²SCAN+U", "program": "dft", "energy_above_hull_meV_per_atom": 18}, "notes_on_the_results": {"notes": ["By their coarse meshes of k-points, the list's energies can be several meV off.", "Spins are opposed in all of the Ni–Ni pairs at 4.45 Å and in none at 4.97 Å. The spins form alternating (001) layers, 4.5 Å apart.", "This is the lowest state found from eight collinear starts. The list's distances and energies, per Ni, are from rougher runs with fewer k-points, on the structure relaxed from parallel spins. With the full k-points, and relaxed only where that promised a gain, this state lies 5.6 meV per Ni below parallel spins. Relaxing this order promised next to no gain, so its structure is the one to which the parallel start relaxed. The list leaves out further states, from −1.7 up."]}}